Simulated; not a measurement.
{"formula": "BiGaTeCl4", "space_group": "I-4", "property": "core-level shift in X-ray photoemission", "of": {"line": "Te 3d", "reference": "NiTe₂, in space group 164"}, "method": {"name": "r²SCAN without spin–orbit coupling, with a core electron taken out of one atom in a supercell of 28 atoms, and the valence electrons relaxed (ΔSCF). Our own script subtracts the reference crystal's result", "program": "VASP 6.6.1, with our DFT code and pydefect 0.10.1 for a charged supercell's images", "known_error": "Our only tests on halides were five lines of Cl, Br and I, whose shifts lay from 0.3 eV below rough measured ones to 1.7 above them, and in oxides with a gap most shifts were about 1 eV too high."}, "notes": ["The hole leaves the supercell charged. The screening part includes a correction of +0.52 eV for its periodic images, with the electrons' permittivity of 4.1 to 4.2 that our DFT code gives in r²SCAN.", "Counted from the valence band's top, as the known error's measurements of such crystals are too, a shift tells as much of that top as of the atom's charge. Counted from the Fermi level, as most spectra are, the line would lie higher by up to that top's real distance from the conduction band. The top is r²SCAN's, whose error differs between kinds of state, so a small shift between two crystals with unlike tops may be the functional's.", "A positive shift is a higher binding energy than the reference's. The initial-state part is from the level's depth in the ground state, and the screening part is positive where the hole is screened less well than in the reference. Satellites, vibrations and surfaces are left out.", "The level's depth is from the crystal's own cell, and the screening part from two runs of the supercell with the same settings, with the hole and without. There the hole's atom is a species of its own, and the others may have softer PAW files.", "The reference was calculated at its measured structure.", "The remaining notes are on the crystal's structure and ground state.", "Without spin–orbit coupling, the gap in r²SCAN+rVV10 of a compound of Pb, Bi or Po can be far wider than the real one, as it is in PbTe and Bi₂Te₃.", "With spin–orbit coupling a gap in r²SCAN+rVV10 is usually too narrow, so it needn't be nearer the real one than the gap without."], "caution": "The crystal's structure or ground state is in some doubt; see the notes after the results.", "values": {"binding_energy_from_the_valence_band_top_eV": 571.75, "binding_energy_shift_eV": -0.87, "initial_state_part_eV": -1.88, "screening_part_eV": 1.01, "counted_from": "the valence band's top", "reference_counted_from": "the Fermi level"}, "structure": {"cell": {"a": 12.229, "c": 11.464}, "sites": [["Bi", "8g", 0.0579, 0.165, 0.1243], ["Ga", "8g", 0.0722, 0.3007, 0.4581], ["Te", "8g", 0.0553, 0.1582, 0.8611], ["Cl", "8g", 0.0483, 0.1348, 0.3869], ["Cl", "8g", 0.0805, 0.6307, 0.5168], ["Cl", "8g", 0.1111, 0.6488, 0.1877], ["Cl", "8g", 0.1862, 0.2949, 0.6054]], "relaxed_in": "r²SCAN+rVV10", "starting_structure": "a guess, made by putting other elements into another crystal's structure, and relaxing or resizing it with learned potentials"}, "ground_state": {"method": "r²SCAN+rVV10", "program": "our DFT code", "energy_above_hull_meV_per_atom": 0, "magnetic_order": "none"}, "notes_on_the_results": {"notes": ["The remaining notes are on the crystal's structure and ground state.", "The ground state's band edges weren't searched for again with spin–orbit coupling, so its gap with that may be too wide."]}, "run_times": {"this_property": ["Our DFT code, r²SCAN DFPT permittivity and Born charges with their ground state (28 atoms, 3×3×3 k-mesh, further k-points of its own for the field's response): 85 s on 16 vCPUs (Intel Xeon).", "pydefect, image-charge correction: 2 s on 4 vCPUs (AMD EPYC).", "Its runs, timed or not, include those on its reference."]}}